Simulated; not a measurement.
{"formula": "Sc2O3", "space_group": "Ia-3", "property": "the elastic constants, and the bulk, shear and Young's moduli", "method": {"name": "small strains, starting from the crystal as relaxed in vdW-DF2", "program": "VASP 6.6.1", "run_in": "vdW-DF2", "as_run": ["VASP strained the relaxed crystal, in vdW-DF2."], "in_general": "The cell is strained slightly along each independent direction, its atoms are relaxed, and the elastic constants are read from the stresses, in the ground state's own method and magnetic order. The moduli are Hill's means for a dense polycrystal at 0 K. They say how a perfect crystal gives at first, and nothing of when it yields or breaks. Our DFT code, VASP or ABINIT gives the forces and stresses, and our own scripts fit the constants to them. Outside our DFT code they also relax the atoms, and they correct VASP's stress for its cutoff."}, "notes": ["VASP strained the relaxed crystal, in vdW-DF2."], "structure": {"cell": {"a": 10.018}, "sites": [["Sc", "8a", 0, 0, 0], ["Sc", "24d", 0.2847, 0, 0.25], ["O", "48e", 0.0955, 0.1419, 0.6309]], "relaxed_in": "vdW-DF2", "starting_structure": "a measured one from the Crystallography Open Database"}, "values": {"bulk_modulus_in_GPa": 160, "shear_modulus_in_GPa": 79, "Young's_modulus_in_GPa": 203}, "notes_on_the_results": {"notes": ["Elastic constants in GPa (atoms relaxed under strains of about 1%): C₁₁ = 256, C₁₂ = 111, C₄₄ = 82.8.", "A polycrystal, by Hill's mean: bulk modulus 160 GPa, shear modulus 78.6 GPa, Young's modulus 203 GPa, Poisson's ratio 0.29."]}, "run_times": {"this_calculation": ["The learned potential PET-OMat, finite-difference Hessian to precondition DFT's relaxation, 3 runs (40 atoms): 12 to 17 s each on 4 vCPUs (AMD EPYC), summing to 45 s.", "VASP, vdW-DF2 relaxation in a fixed cell for the elastic constants, 3 runs (40 atoms, 32 k-points): from 6.4 min (2 steps) to 19 min (3 steps) on 32 vCPUs, summing to 40 min.", "Together these used 21 vCPU-hours."]}}